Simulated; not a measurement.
{"formula": "AgGaS2", "space_group": "I-42d", "property": "the elastic constants, and the bulk, shear and Young's moduli, in a hybrid", "method": {"name": "small strains in a hybrid, starting from the crystal as relaxed in r²SCANh", "program": "dft", "run_in": "r²SCANh", "as_run": ["The DFT code strained the relaxed crystal in r²SCANh. Its stresses are corrected for a coarse k-mesh by runs of r²SCAN."], "in_general": "The crystal is strained slightly along each independent direction, in the hybrid that relaxed it and its own magnetic order. Each cell's atoms are relaxed on a coarse k-mesh, and r²SCAN's change of stress on a fine one corrects for that, except in a magnetic or correlated insulator, or where a strain nearly closes r²SCAN's gap. The moduli are Hill's means at 0 K. The DFT code relaxes the crystal and each strained cell's atoms, and gives the stresses. Our own scripts combine them and fit the constants."}, "notes": ["The DFT code strained the relaxed crystal in r²SCANh. Its stresses are corrected for a coarse k-mesh by runs of r²SCAN."], "values": {"bulk_modulus_in_GPa": 69, "shear_modulus_in_GPa": 21, "Young's_modulus_in_GPa": 56}, "structure": {"cell": {"a": 5.758, "c": 10.366}, "sites": [["Ag", "4a", 0, 0, 0], ["Ga", "4b", 0, 0, 0.5], ["S", "8d", 0.2907, 0.25, 0.125]], "relaxed_in": "r²SCANh", "starting_structure": "a measured one from the Crystallography Open Database"}, "notes_on_the_results": {"notes": ["Elastic constants in GPa (atoms relaxed under strains of about 1%, x along a and y in the plane of a and b): C₁₁ = 91.3, C₁₂ = 60.0, C₁₃ = 60.1, C₃₃ = 80.5, C₄₄ = 24.8, C₆₆ = 33.2.", "A polycrystal, by Hill's mean: bulk modulus 69.1 GPa, shear modulus 20.7 GPa, Young's modulus 56.5 GPa, Poisson's ratio 0.36.", "Held at the hybrid's lattice and not its own, and with its atoms relaxed, r²SCAN gives a bulk modulus of 68.9 GPa and a shear modulus of 20.1 GPa."]}, "run_times": {"this_calculation": ["r²SCAN relaxation in a fixed cell for the elastic constants, 3 runs (8 atoms, 5×5×5 k-mesh): from 38 s (3 steps) to 64 s (5 steps) on 4 vCPUs (AMD EPYC), summing to 2.7 min.", "r²SCAN relaxation in a fixed cell for the elastic constants, 2 runs (8 atoms, 5×5×5 k-mesh, 6 steps): 39 to 50 s each on 16 vCPUs (AMD EPYC).", "r²SCANh relaxation in a fixed cell for the elastic constants, 4 runs (8 atoms, 32 k-points): from 45 s to 97 s (both of those: 2 steps) on 16 vCPUs, summing to 5.2 min.", "r²SCAN single point for the elastic constants, 8 runs (8 atoms): from 4 s (32 k-points) to 9 s (5×5×5 k-mesh) on 4 vCPUs (AMD EPYC), summing to 45 s.", "Together these used 2.0 vCPU-hours."]}}